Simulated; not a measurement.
{"formula": "SrCaIrO6", "space_group": "P-31c", "property": "a calculation that gave no result", "of": {"calculation": "magnetocrystalline anisotropy", "settings": {"functional": "r2SCAN", "self-consistent": false}}, "method": {"name": "magnetocrystalline anisotropy, for the crystal as relaxed in r²SCAN", "program": "dft"}, "notes": ["The remaining notes are on the crystal's structure and ground state.", "Without a U, r²SCAN can turn an insulating oxide or halide with moments into a metal.", "The magnetic orders were compared without spin–orbit coupling, which is strong on Ir, and can change which is lowest.", "r²SCAN can give a metal moments that are too large, or that the real one lacks, and can choose the wrong order."], "caution": "The crystal's structure or ground state is in some doubt; see the notes after the results.", "structure": {"cell": {"a": 5.594, "c": 9.994}, "sites": [["Sr", "2b", 0, 0, 0], ["Ca", "2c", "1/3", "2/3", 0.25], ["Ir", "2d", "2/3", "1/3", 0.25], ["O", "12i", 0.0579, 0.3944, 0.6434]], "relaxed_in": "r²SCAN", "starting_structure": "a calculated one from the Alexandria database"}, "ground_state": {"method": "r²SCAN", "program": "dft", "energy_above_hull_meV_per_atom": 164, "magnetic_order": "ferromagnetic"}, "notes_on_the_results": {"notes": ["The anisotropy is not settled, since the spins' response to spin–orbit coupling could not be solved.", "The remaining notes are on the crystal's structure and ground state.", "The Ir ions lie on a symmetry axis and, by a rough count from the net moment, may have their d level partly filled. Uniform strains that split it led to no clearly lower state, but no run started from a Jahn–Teller distortion that alternates from ion to ion. So r²SCAN could have missed a gap that needs such a distortion, or an order of the orbitals or charges."]}, "run_times": {"this_calculation": ["r²SCAN single point with force-theorem magnetic anisotropy, stopped by an error (18 atoms, 196 k-points, spin-polarised): 38 s on 16 vCPUs (AMD EPYC)."]}}